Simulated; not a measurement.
{"formula": "Ca4Bi2O", "space_group": "I4/mmm", "property": "Pockels effect", "method": {"name": "the symmetry of the structure as r²SCAN+rVV10 relaxed it, within 0.03 Å", "program": "dft", "known_error": "It is exact for that structure, but the relaxation can lose a weak distortion, and can't find one that the starting structure's symmetry forbids."}, "notes": ["The values leave out spin–orbit coupling.", "The remaining notes are on the crystal's structure and ground state.", "Without spin–orbit coupling, the gap in r²SCAN+rVV10 of a compound of Pb, Bi or Po can be far wider than the real one, as it is in PbTe and Bi₂Te₃.", "With spin–orbit coupling a gap in r²SCAN+rVV10 is usually too narrow, so it needn't be nearer the real one than the gap without."], "values": {"largest_r_pm_per_V": 0.0, "largest_n3r_pm_per_V": 0.0, "largest_n3r_over_the_permittivity_along_the_field_pm_per_V": 0.0}, "structure": {"cell": {"a": 4.714, "c": 16.432}, "sites": [["Ca", "4c", 0, 0.5, 0], ["Ca", "4e", 0, 0, 0.1632], ["Bi", "4e", 0, 0, 0.3594], ["O", "2a", 0, 0, 0]], "relaxed_in": "r²SCAN+rVV10", "starting_structure": "a calculated one from the Open Quantum Materials Database"}, "ground_state": {"method": "r²SCAN+rVV10", "program": "dft", "energy_above_hull_meV_per_atom": 0, "magnetic_order": "none"}, "notes_on_the_results": {"notes": ["It is zero, since the crystal has an inversion centre.", "The remaining notes are on the crystal's structure and ground state.", "The crystal's relaxation began in space group I4mm with 7 atoms in the primitive cell, and ended within 0.03 Å of the higher symmetry of space group I4/mmm."]}}